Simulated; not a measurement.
{"formula": "Ca4La2Sb3O2", "space_group": "I4/mmm", "property": "orbital make-up of the electronic states", "method": {"name": "r²SCAN+rVV10, with Löwdin's projections of the states", "program": "our DFT code", "known_error": "In our tests on 61 crystals, our DFT code and VASP agreed within 0.05 eV on a centre and 1 point on a share nine times in ten, but another choice of orbitals often changes a share by 10 to 60% of itself, and typically moves a centre by 0.1 eV, or by 0.3 for an early metal's d and 0.7 for a metal's p."}, "notes": ["Our DFT code projects the states on free atoms' orbitals, made orthogonal by Löwdin's method, and our own script averages over energy, so counts and shares are approximate.", "A shell's centre is the mean energy of the middle 80% of its filled states, over all its element's atoms, and its marks are the means around their 10% and 90% points. Its count includes its share of the bonds, so a formally empty shell has one too.", "What a shell has below the lowest energy that is counted, as in the 2s bands of N, O and F, is left out, so its count can be short.", "Energies are from the Fermi level, and states are counted down to −12 eV, or −17 for Sb 5s. A shell may have gaps between its marks, so its centre is a mean and needn't be a level. Weight in a distant band can pull a mark far out, and the centre too.", "Densities of states are of both spins, and are converged to about 5%, except beside narrow peaks and in dips. Those at the Fermi level are averaged over about 0.1 eV, so beside a steep edge they take in its tail.", "The rest of the states lies in shells that aren't named, such as most elements' outer s, or in no orbital, as between the atoms. Most metals' empty p shells aren't projected on, so their neighbours' counts and shares take in part of that weight.", "The empty d shell of Ca is projected on for the shares, and not for the counts.", "The d shells of Ca and La are wide enough to take in part of the neighbours' states, so their weight in the filled states and at the Fermi level can be too high.", "The f shell of La is empty in the free atom, so its count is mixed in from other states, and its weight in the filled states and at the Fermi level depends much on the projection.", "These states are calculated without spin–orbit coupling, which would split Sb 5p."], "values": {"filled_shells": {"La 5d": {"electrons_per_atom": 1.9, "centre_eV": -3.04, "lower_mark_eV": -7.4, "upper_mark_eV": -0.2}, "La 4f": {"electrons_per_atom": 0.2, "centre_eV": -2.87, "lower_mark_eV": -5.4, "upper_mark_eV": -0.5}, "Sb 5s": {"electrons_per_atom": 1.6, "centre_eV": -9.63, "lower_mark_eV": -9.9, "upper_mark_eV": -9.2}, "Sb 5p": {"electrons_per_atom": 4.5, "centre_eV": -2.73, "lower_mark_eV": -3.7, "upper_mark_eV": -2.0}, "O 2p": {"electrons_per_atom": 5.2, "centre_eV": -5.01, "lower_mark_eV": -5.5, "upper_mark_eV": -4.2}}, "states_at_the_fermi_level_per_eV_per_atom": 0.27, "mean_states_per_eV_per_atom_in_ranges_from_the_fermi_level": {"−1.5 to 0 eV": 0.062, "−0.3 to 0 eV": 0.24, "0 to 0.3 eV": 0.34, "0 to 1.5 eV": 0.67}, "shares_at_the_fermi_level_percent": {"La 5d": 72, "Ca 3d": 8, "La 4f": 7, "Sb 5p": 4, "O 2p": 3, "the rest": 6}, "states_at_the_fermi_level_per_eV_per_atom_of_its_element": {"Ca 3d": 0.061, "La 5d": 1.07, "La 4f": 0.11, "Sb 5s": 0.002, "Sb 5p": 0.038, "O 2p": 0.041}}, "structure": {"cell": {"a": 4.71, "c": 25.605}, "sites": [["Ca", "8g", 0, 0.5, 0.0817], ["La", "4e", 0, 0, 0.3081], ["Sb", "2a", 0, 0, 0], ["Sb", "4e", 0, 0, 0.1754], ["O", "4e", 0, 0, 0.4001]], "relaxed_in": "r²SCAN+rVV10", "starting_structure": "a calculated one from the Alexandria database"}, "ground_state": {"method": "r²SCAN+rVV10", "program": "our DFT code", "energy_above_hull_meV_per_atom": 18, "magnetic_order": "none"}, "notes_on_the_results": {"notes": ["Within 1.5 eV of the Fermi level the density of states, per eV and atom and averaged over about 0.1 eV, is highest (2.02) at the upper end of that range. Unaveraged, it is under 0.002, as in a gap or a very light band, from about −1.40 to −1.05 eV."]}, "run_times": {"this_property": ["Our DFT code, r²SCAN+rVV10 single point with density of states, 2 runs (11 atoms, 8×8×8 k-mesh, 14×14×14 k-mesh for the density of states): 39 to 42 s each on 16 vCPUs (AMD EPYC).", "Of these, the runs added for the analysis of the shells (methods run: r²SCAN+rVV10) used 10 vCPU-minutes.", "Of these, the runs added for the analysis of the Fermi level (methods run: r²SCAN+rVV10) used 11 vCPU-minutes.", "A calculation may also rest on runs that weren't added for it."]}}